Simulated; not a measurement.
{"formula": "Ni2AsS2", "space_group": "P6_3/mmc", "property": "orbital make-up of the electronic states", "method": {"name": "r²SCAN+rVV10, with Löwdin's projections of the states", "program": "our DFT code", "known_error": "In our tests on 61 crystals, our DFT code and VASP agreed within 0.05 eV on a centre and 1 point on a share nine times in ten, but another choice of orbitals often changes a share by 10 to 60% of itself, and typically moves a centre by 0.1 eV, or by 0.3 for an early metal's d and 0.7 for a metal's p."}, "notes": ["Our DFT code projects the states on free atoms' orbitals, made orthogonal by Löwdin's method, and our own script averages over energy, so counts and shares are approximate.", "A shell's centre is the mean energy of the middle 80% of its filled states, over all its element's atoms, and its marks are the means around their 10% and 90% points. Its count includes its share of the bonds, so a formally empty shell has one too.", "Energies are from the Fermi level, and states are counted down to −12 eV, or −17 for As 4s, As 4p and S 3p. A shell may have gaps between its marks, so its centre is a mean and needn't be a level. Weight in a distant band can pull a mark far out, and the centre too.", "Densities of states are of both spins, and are converged to about 5%, except beside narrow peaks and in dips. Those at the Fermi level are averaged over about 0.1 eV, so beside a steep edge they take in its tail.", "The rest of the states lies in shells that aren't named, such as most elements' outer s, or in no orbital, as between the atoms. Most metals' empty p shells aren't projected on, so their neighbours' counts and shares take in part of that weight."], "structure": {"cell": {"a": 3.5, "c": 14.255}, "sites": [["Ni", "4e", 0, 0, 0.1593], ["As", "2c", "1/3", "2/3", 0.25], ["S", "4f", "1/3", "2/3", 0.5895]], "relaxed_in": "r²SCAN+rVV10", "starting_structure": "a calculated one from the Alexandria database"}, "values": {"filled_shells": {"Ni 3d": {"electrons_per_atom": 8.7, "centre_eV": -2.53, "lower_mark_eV": -4.6, "upper_mark_eV": -1.0}, "As 4s": {"electrons_per_atom": 1.7, "centre_eV": -11.78, "lower_mark_eV": -13.9, "upper_mark_eV": -6.6}, "As 4p": {"electrons_per_atom": 3.5, "centre_eV": -4.61, "lower_mark_eV": null, "upper_mark_eV": -1.3}, "S 3p": {"electrons_per_atom": 4.5, "centre_eV": -3.63, "lower_mark_eV": -6.2, "upper_mark_eV": -0.7}}, "states_at_the_fermi_level_per_eV_per_atom": 0.35, "mean_states_per_eV_per_atom_in_ranges_from_the_fermi_level": {"−1.5 to 0 eV": 0.78, "−0.3 to 0 eV": 0.49, "0 to 0.3 eV": 0.3, "0 to 1.5 eV": 0.38}, "shares_at_the_fermi_level_percent": {"S 3p": 46, "Ni 3d": 43, "As 4p": 6, "As 4s": 1, "the rest": 5}, "states_at_the_fermi_level_per_eV_per_atom_of_its_element": {"Ni 3d": 0.37, "As 4s": 0.012, "As 4p": 0.11, "S 3p": 0.39}}, "ground_state": {"method": "r²SCAN+rVV10", "program": "our DFT code", "energy_above_hull_meV_per_atom": 108, "magnetic_order": "none"}, "notes_on_the_results": {"notes": ["Part of As 4p lies far down, among the s bands, which pull its lower mark down to −7.8 eV, so that isn't given as a value.", "Within 1.5 eV of the Fermi level the density of states, per eV and atom and averaged over about 0.1 eV, is highest (1.15) at −1.00 eV. It stays above half of that from −2.43 to −0.23 eV, which reaches beyond those 1.5 eV. Within 1.5 eV of the Fermi level it is lowest (0.13) at the upper end of that range."]}, "run_times": {"this_property": ["Our DFT code, r²SCAN+rVV10 single point with density of states (10 atoms, 432 k-points, 2,420-point k-mesh for the density of states): 17 s on 16 vCPUs (Intel Xeon)."]}}